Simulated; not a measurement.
{"material": "amorphous SiO₂/largely crystalline HfO₂ with an oxide layer of 75% Zr and 25% Hg", "family": "dipole layers between amorphous silica and largely crystalline hafnia", "design": {"dopant": "Zr", "codopant": "Hg", "share": 25}, "added_cations_1e14_per_cm2": {"Hg": 1.81, "Zr": 5.44}, "method": "Learned potentials made this structure. NEP89 quenched the two films, and PET-MAD relaxed them, and then, with every mass set to 25 u, melted the middle of the stack at 5000 K, held it at 3200 K for 4.5 ps, cooled it to 1400 K in 9 ps and then to 100 K, and relaxed it. r²SCAN at 500 eV (PAW, Γ point, dipole correction) then relaxed it for up to 12 steps, towards 0.12 eV/Å. Atoms tagged 0 stayed where the potentials put them, and those tagged 2 moved as one body. The undoped stacks' and crystalline oxides' values were calculated beforehand in the DFT code, with the same PAW files. A threshold shift is the vacuum step of a blank, which is the same stack with a layer of HfO₂, less this stack's.", "check_against_measurements": "This method missed its check: for six elements, differences between mean shifts were 0.32 V off, where 0.25 was allowed and predicting no change gives 0.44. That supports a large change's direction, and not its size. The other quantities are unchecked. No measured shift was compared for Hg. No measured shift was compared for Zr.", "limits": "There is no silicon channel, gate metal or fixed charge, and the layer was put at the interface by hand. The potentials have no explicit long-range electrostatics. PET-MAD's energies favour large dipoles more than r²SCAN's do, so it probably exaggerates differences between layers. The slab's free faces can set its gap. The melt's height is fixed by an assumed volume for each oxide, which the added thickness mostly repeats.", "note": "This is one small glass. Its step scatters from glass to glass by 0.6 to 1.2 V, depending on the layer, so only the mean of many is a prediction. A state's shares are as the DFT code divides it among the atoms, and another division would give other shares.", "zero_of_the_shifts": "The blank only adds HfO₂ to HfO₂, which should shift nothing, yet its vacuum step lies 0.26 ± 0.05 V from that of the stack with no layer, for an unknown cause. So the zero of these shifts is unsure by about that much, and those from the blank were mostly more negative than the measured ones.", "threshold_shift_of_all_cells_V": {"mean": -0.465, "standard_error": 0.078, "cells": 104, "mean_from_the_stack_with_no_layer": -0.166}, "r2SCAN": {"vacuum_step_hafnia_less_silica_eV": -1.468, "slab_gap_eV": 4.139, "highest_filled_state_shares": {"O": 0.88, "Si": 0.02, "Hf": 0.0, "Zr": 0.01, "Hg": 0.09}, "lowest_empty_state_shares": {"O": 0.41, "Si": 0.01, "Hf": 0.48, "Zr": 0.04, "Hg": 0.06}, "threshold_shift_V": -0.207, "largest_force_left_eV_per_angstrom": 0.118, "dopants": {"Hg": {"effective_coordination_number": 2.01, "oxygen_bond_angstrom": 1.992, "share_of_its_oxygens_on_Si": 0.75, "share_of_its_oxygens_on_Hf": 0.0}, "Zr": {"effective_coordination_number": 5.08, "oxygen_bond_angstrom": 2.056, "share_of_its_oxygens_on_Si": 0.19, "share_of_its_oxygens_on_Hf": 0.81}}, "Si_O_Si_bridges": 42, "oxygens_on_one_Si": 12, "O_O_bonds": 0}, "structure_from_the_learned_potentials": {"cell_angstrom": [10.5, 10.5, 29.0], "elements": "O O O Si O O O Si Si Si O O O O Si O O O O O O O O O O Si Si O O O Si Si O Si O O Si O O O Si Si Si O Si O O Si O O O O O O O O Si O Si O O Si Si O Si O Si Si O Si O O O Hf O O Hf O O Hf O O O Hf O O Hf Hf Hf O O Hf Hf O O O Hf Hf O O O O O O O Hf O Hf Hf Hf O O O O O O O Hf O O Hf O O Hf O Hf O O O Hf Hf O Hf O O O O O O O O Hf Hf O Zr O O Zr O O O O O O Hg Zr O O O Zr O O Zr O Hg Zr", "tags": "1001110110101101100000101001101011100010000010100111001000101100001101112212211111121222211122112122221221111212122211112211211111112121122221211111111111111111111111", "positions_angstrom": [[4.794, 1.155, 17.68], [8.244, 7.063, 5.056], [1.873, 1.411, 6.875], [3.457, 5.357, 10.878], [3.14, 5.328, 12.441], [2.402, 6.248, 10.043], [1.326, 9.439, 7.144], [6.309, 4.956, 10.369], [9.51, 2.496, 9.467], [7.905, 9.722, 8.352], [9.967, 1.274, 13.003], [9.821, 8.393, 6.334], [7.867, 10.477, 12.066], [1.428, 2.937, 12.727], [4.308, 3.884, 6.265], [1.515, 0.43, 11.611], [5.858, 3.511, 9.792], [9.495, 9.501, 8.681], [7.973, 9.884, 5.141], [5.726, 4.216, 5.541], [7.394, 2.097, 5.408], [3.8, 10.243, 7.37], [7.069, 8.606, 15.519], [7.485, 3.846, 7.458], [7.286, 5.725, 9.304], [7.238, 3.66, 5.845], [0.405, 1.994, 6.625], [0.123, 2.316, 10.598], [6.983, 4.73, 11.823], [1.698, 5.361, 7.611], [3.022, 9.643, 14.034], [2.68, 9.256, 7.992], [3.332, 3.837, 10.312], [2.043, 9.451, 11.229], [8.212, 1.637, 9.956], [7.784, 0.582, 7.471], [1.443, 4.853, 6.081], [3.001, 4.612, 5.57], [5.754, 3.771, 14.011], [8.394, 4.509, 5.066], [8.338, 4.94, 8.316], [3.43, 1.327, 7.265], [1.965, 6.646, 8.55], [0.536, 7.417, 8.608], [7.174, 0.607, 10.714], [4.382, 4.26, 7.868], [9.228, 4.089, 9.356], [0.031, 8.687, 7.737], [7.431, 8.528, 7.313], [2.497, 9.512, 9.65], [7.531, 2.329, 12.77], [7.061, 9.806, 9.701], [0.649, 3.451, 5.988], [0.347, 5.81, 5.278], [5.693, 1.162, 10.953], [4.195, 2.248, 6.178], [9.213, 5.822, 5.593], [9.158, 5.789, 7.22], [7.154, 3.839, 13.18], [9.852, 1.128, 5.744], [3.128, 9.14, 12.451], [0.644, 1.735, 12.0], [8.248, 0.815, 5.917], [3.086, 7.684, 7.932], [8.273, 8.459, 5.898], [10.147, 2.132, 8.02], [0.014, 7.342, 12.376], [4.367, 3.319, 9.188], [3.798, 1.894, 8.737], [8.394, 1.027, 13.206], [0.988, 8.262, 11.464], [4.975, 5.866, 10.572], [9.199, 1.226, 21.668], [5.275, 10.063, 22.369], [9.502, 6.623, 11.358], [4.002, 2.92, 23.566], [5.474, 6.384, 22.056], [9.996, 9.407, 16.312], [9.605, 8.087, 21.36], [3.854, 4.673, 19.322], [1.999, 4.107, 18.767], [7.706, 6.04, 18.623], [1.047, 10.095, 20.008], [2.895, 7.946, 23.313], [7.79, 8.653, 17.963], [1.107, 4.596, 21.873], [5.368, 2.85, 22.026], [7.829, 1.184, 23.204], [0.437, 6.593, 21.856], [7.425, 2.9, 19.524], [4.71, 2.751, 19.727], [8.692, 1.256, 19.406], [2.655, 4.599, 23.176], [3.456, 9.901, 23.761], [8.994, 4.057, 21.445], [7.276, 7.247, 20.978], [0.036, 2.794, 22.133], [3.732, 0.908, 19.249], [6.074, 8.332, 22.858], [6.923, 6.171, 23.553], [3.861, 4.504, 21.53], [6.389, 4.569, 21.649], [9.02, 6.493, 16.048], [8.789, 9.705, 23.166], [1.2, 8.541, 22.403], [3.185, 7.716, 16.373], [7.385, 0.904, 17.866], [3.728, 7.875, 19.522], [8.753, 4.491, 19.473], [8.05, 7.805, 22.728], [9.951, 1.023, 17.803], [9.198, 2.853, 23.686], [10.046, 4.636, 17.913], [1.524, 2.929, 23.738], [1.625, 6.355, 23.617], [1.179, 0.938, 22.198], [4.923, 6.302, 19.948], [8.696, 7.765, 19.54], [2.97, 4.001, 15.155], [1.978, 6.854, 20.203], [10.286, 10.034, 21.604], [3.928, 7.974, 21.654], [3.112, 6.319, 18.068], [6.13, 2.581, 17.984], [6.212, 0.24, 23.944], [4.786, 4.663, 15.496], [4.554, 9.726, 19.937], [8.89, 9.874, 19.95], [3.168, 0.752, 14.013], [6.896, 7.103, 17.074], [0.708, 2.776, 17.804], [0.164, 3.295, 15.914], [7.961, 4.497, 23.051], [5.032, 7.718, 17.42], [6.492, 1.122, 21.639], [4.905, 4.226, 17.522], [8.074, 0.643, 14.728], [6.722, 2.936, 23.534], [9.353, 6.23, 23.064], [3.878, 1.124, 21.69], [4.08, 6.212, 23.575], [1.854, 4.56, 13.682], [2.754, 1.32, 23.337], [2.047, 1.258, 18.151], [8.99, 4.434, 15.9], [8.409, 4.406, 14.008], [9.763, 8.302, 13.467], [8.124, 10.133, 16.436], [1.885, 8.877, 14.944], [0.693, 6.276, 13.498], [9.975, 6.025, 20.043], [10.16, 2.731, 19.673], [3.979, 6.467, 14.958], [6.386, 6.036, 15.415], [4.524, 1.111, 12.551], [1.035, 6.162, 18.451], [5.958, 7.972, 12.479], [4.293, 9.049, 14.919], [10.493, 7.958, 18.47], [10.42, 7.733, 15.272], [2.657, 8.988, 17.954], [7.475, 3.553, 16.793], [5.674, 7.695, 14.329], [1.343, 6.729, 16.398], [7.73, 7.461, 11.745], [0.799, 9.87, 18.128]]}, "structure_after_r2SCAN": {"cell_angstrom": [10.5, 10.5, 29.0], "elements": "O O O Si O O O Si Si Si O O O O Si O O O O O O O O O O Si Si O O O Si Si O Si O O Si O O O Si Si Si O Si O O Si O O O O O O O O Si O Si O O Si Si O Si O Si Si O Si O O O Hf O O Hf O O Hf O O O Hf O O Hf Hf Hf O O Hf Hf O O O Hf Hf O O O O O O O Hf O Hf Hf Hf O O O O O O O Hf O O Hf O O Hf O Hf O O O Hf Hf O Hf O O O O O O O O Hf Hf O Zr O O Zr O O O O O O Hg Zr O O O Zr O O Zr O Hg Zr", "tags": "1001110110101101100000101001101011100010000010100111001000101100001101112212211111121222211122112122221221111212122211112211211111112121122221211111111111111111111111", "positions_angstrom": [[5.387, 2.09, 17.364], [8.244, 7.063, 5.056], [1.873, 1.411, 6.875], [3.453, 5.39, 10.882], [3.203, 5.4, 12.45], [2.335, 6.169, 10.028], [1.326, 9.439, 7.144], [6.279, 5.187, 10.268], [9.6, 2.559, 9.47], [7.905, 9.722, 8.352], [9.98, 1.454, 12.91], [9.821, 8.393, 6.334], [7.708, 10.835, 12.155], [1.515, 3.055, 12.752], [4.308, 3.884, 6.265], [1.521, 0.508, 11.64], [5.903, 3.681, 9.791], [9.495, 9.501, 8.681], [7.973, 9.884, 5.141], [5.726, 4.216, 5.541], [7.394, 2.097, 5.408], [3.8, 10.243, 7.37], [7.489, 9.281, 15.218], [7.485, 3.846, 7.458], [7.298, 5.857, 9.187], [7.238, 3.66, 5.845], [0.405, 1.994, 6.625], [0.269, 2.46, 10.552], [7.017, 5.194, 11.706], [1.698, 5.361, 7.611], [3.403, 10.338, 13.85], [2.68, 9.256, 7.992], [3.424, 3.828, 10.372], [2.293, 9.646, 11.229], [8.352, 1.643, 9.941], [7.784, 0.582, 7.471], [1.443, 4.853, 6.081], [3.001, 4.612, 5.57], [6.099, 4.235, 13.997], [8.394, 4.509, 5.066], [8.338, 4.94, 8.316], [3.43, 1.327, 7.265], [1.965, 6.646, 8.55], [0.536, 7.417, 8.608], [7.21, 0.719, 10.639], [4.382, 4.26, 7.868], [9.222, 4.133, 9.381], [0.031, 8.687, 7.737], [7.431, 8.528, 7.313], [2.547, 9.63, 9.618], [7.756, 2.865, 12.436], [7.133, 9.841, 9.744], [0.649, 3.451, 5.988], [0.347, 5.81, 5.278], [5.736, 1.329, 10.647], [4.195, 2.248, 6.178], [9.213, 5.822, 5.593], [9.158, 5.789, 7.22], [7.397, 4.324, 13.023], [9.852, 1.128, 5.744], [3.541, 9.722, 12.316], [0.732, 1.887, 11.979], [8.248, 0.815, 5.917], [3.086, 7.684, 7.932], [8.273, 8.459, 5.898], [10.147, 2.132, 8.02], [0.416, 7.473, 12.418], [4.418, 3.324, 9.195], [3.798, 1.894, 8.737], [8.387, 1.514, 13.065], [1.6, 8.259, 11.642], [4.9, 6.01, 10.444], [9.76, 2.163, 21.352], [5.837, 11.0, 22.053], [9.932, 6.824, 11.329], [4.563, 3.857, 23.25], [6.036, 7.32, 21.74], [10.308, 10.338, 16.004], [10.166, 9.017, 21.026], [4.429, 5.578, 19.04], [2.576, 4.976, 18.526], [8.229, 6.886, 18.382], [1.428, 11.059, 19.606], [3.456, 8.883, 22.997], [8.137, 9.441, 17.7], [1.668, 5.533, 21.557], [5.93, 3.787, 21.71], [8.39, 2.12, 22.888], [0.999, 7.53, 21.54], [8.03, 3.762, 19.281], [5.324, 3.665, 19.436], [9.314, 2.148, 19.098], [3.216, 5.536, 22.86], [4.017, 10.838, 23.445], [9.556, 4.986, 21.125], [7.821, 8.168, 20.678], [0.598, 3.731, 21.817], [4.32, 1.855, 18.923], [6.635, 9.269, 22.542], [7.485, 7.108, 23.237], [4.422, 5.44, 21.214], [6.95, 5.506, 21.333], [9.379, 7.314, 15.858], [9.35, 10.642, 22.85], [1.762, 9.478, 22.087], [3.651, 8.482, 16.116], [7.956, 1.782, 17.621], [4.266, 8.794, 19.207], [9.341, 5.363, 19.129], [8.611, 8.742, 22.412], [10.572, 1.993, 17.482], [9.759, 3.79, 23.37], [10.655, 5.504, 17.559], [2.085, 3.866, 23.422], [2.186, 7.292, 23.301], [1.74, 1.874, 21.882], [5.466, 7.226, 19.635], [9.203, 8.667, 19.229], [3.341, 4.527, 15.223], [2.501, 7.821, 19.909], [10.847, 10.97, 21.288], [4.49, 8.91, 21.338], [3.626, 7.155, 17.798], [6.751, 3.482, 17.733], [6.774, 1.177, 23.628], [5.108, 5.379, 15.261], [5.075, 10.654, 19.589], [9.318, 10.771, 19.656], [3.462, 1.446, 13.852], [7.328, 7.813, 16.802], [1.331, 3.672, 17.499], [0.697, 4.126, 15.505], [8.522, 5.434, 22.735], [5.496, 8.543, 17.134], [7.053, 2.059, 21.323], [5.509, 5.134, 17.255], [7.977, 1.46, 14.607], [7.284, 3.873, 23.218], [9.915, 7.166, 22.748], [4.44, 2.061, 21.374], [4.641, 7.148, 23.259], [1.958, 4.636, 13.833], [3.315, 2.257, 23.021], [2.641, 2.138, 17.827], [9.509, 5.312, 15.516], [8.688, 4.941, 13.75], [10.215, 8.645, 13.325], [8.385, 10.874, 16.207], [2.258, 9.643, 14.788], [0.857, 6.4, 13.621], [10.518, 6.929, 19.725], [10.791, 3.649, 19.372], [4.369, 7.178, 14.704], [6.783, 6.734, 15.142], [4.705, 1.735, 12.283], [1.559, 7.031, 18.192], [6.327, 8.203, 12.171], [4.713, 9.765, 14.668], [10.965, 8.858, 18.065], [10.821, 8.566, 15.189], [3.137, 9.823, 17.648], [8.183, 4.482, 16.669], [6.078, 8.357, 14.037], [1.79, 7.513, 16.172], [8.135, 7.62, 11.607], [1.311, 10.777, 17.724]]}, "run_times": ["melt and quench of 2 cells with the learned potential PET-MAD, 64 runs (166 atoms): 2,075 to 6,027 s each on 4 vCPUs (AMD EPYC, Intel Xeon).", "r²SCAN relaxation, 120 runs (166 atoms): 161 to 1,134 s each on 16 vCPUs (AMD EPYC, Intel Xeon).", "HSE06 single point, 3 runs (166 atoms): 475 to 554 s each on 16 vCPUs (AMD EPYC)."]}